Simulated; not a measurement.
{"formula": "Ti5MoZn4", "space_group": "P4/mmm", "property": "Bader charges", "method": {"name": "r²SCAN, with Bader's analysis of the density", "program": "our DFT code", "known_error": "In our tests on over 100 crystals, our DFT code's and VASP's mean charges of an element differed by 0.01 e in the median, and by about 0.3 e at most, in perchlorates, where our DFT code's match a calculation with all the electrons."}, "notes": ["Sites are numbered by element in the order of the structure's list, and are given only where an element's atoms differ by 0.05 e or more.", "A Bader charge is not an oxidation state: in a salt it's usually smaller, and in an alloy it also counts how the atoms share the space.", "Our own script averages the atoms' charges, and gives any maximum of the density on a bond between two like atoms of a non-metal or metalloid to those atoms.", "Electrons between the atoms, as in an electride, count as an atom's unless the density has a maximum there."], "caution": "The crystal's structure or ground state is in some doubt; see the notes after the results.", "values": {"mean_charges_e": {"Ti": 1.11, "Mo": -1.26, "Zn": -1.07}, "charges_of_unlike_sites_e": {"Ti1": 1.1, "Ti2": 1.09, "Ti3": 1.14, "Zn1": -1.1, "Zn2": -1.04}, "mean_basin_volumes_Å3": {"Ti": 11.8, "Mo": 21.2, "Zn": 18.9}}, "structure": {"cell": {"a": 3.185, "c": 15.328}, "sites": [["Ti", "1a", 0, 0, 0], ["Ti", "2g", 0, 0, 0.1994], ["Ti", "2g", 0, 0, 0.4042], ["Mo", "1d", 0.5, 0.5, 0.5], ["Zn", "2h", 0.5, 0.5, 0.0992], ["Zn", "2h", 0.5, 0.5, 0.3017]], "relaxed_in": "r²SCAN", "starting_structure": "a calculated one from the Alexandria database"}, "ground_state": {"method": "r²SCAN", "program": "our DFT code", "energy_above_hull_meV_per_atom": 19, "magnetic_order": "antiferromagnetic"}, "notes_on_the_results": {"notes": ["The remaining notes are on the crystal's structure and ground state.", "Only some starts reach its moments, and DFT often gives such a metal moments that the real one lacks, so this one's may not be real.", "In its magnetic order, a distortion strains the crystal by up to 0.7%, which is averaged out in the structure that is given."]}, "run_times": {"this_property": ["Our DFT code, r²SCAN single point with Bader charges, 2 runs (20 atoms, 288 k-points, spin-polarised): 51 to 86 s each on 16 vCPUs (AMD EPYC)."]}}